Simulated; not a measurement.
{"formula": "Cs3NaOs2O8", "space_group": "P-3m1", "property": "altermagnetism and spin splitting", "method": {"name": "r²SCAN", "program": "dft", "known_error": "Its classing of a given order agreed with a second analysis for all 137 antiferromagnets in our tests, so it is as sure as the calculated order and structure."}, "notes": ["These values belong to the calculated collinear order, which may well not be the real one, and another order would have others.", "The values leave out spin–orbit coupling.", "The remaining notes are on the crystal's structure and ground state.", "With spin–orbit coupling a gap in r²SCAN is usually too narrow, so it needn't be nearer the real one than the gap without.", "The magnetic orders were compared without spin–orbit coupling, which is strong on Os, and can change which is lowest.", "r²SCAN can choose the wrong magnetic order, or give one to a crystal that really has none."], "caution": "The crystal's structure or ground state is in some doubt; see the notes after the results.", "values": {"is_altermagnet": false, "largest_spin_moment_within_a_sphere_μB": 0.65}, "structure": {"cell": {"a": 6.291, "c": 8.303}, "sites": [["Cs", "1a", 0, 0, 0], ["Cs", "2d", "1/3", "2/3", 0.3386], ["Na", "1b", 0, 0, 0.5], ["Os", "2d", "1/3", "2/3", 0.7731], ["O", "2d", "1/3", "2/3", 0.9858], ["O", "6i", 0.1807, 0.8193, 0.6883]], "relaxed_in": "r²SCAN", "starting_structure": "a calculated one, made by putting other elements into a structure from the Materials Project or the Crystallography Open Database and relaxing it with the learned potential PET-OMat"}, "ground_state": {"method": "r²SCAN", "program": "dft", "energy_above_hull_meV_per_atom": 38, "magnetic_order": "antiferromagnetic"}, "notes_on_the_results": {"notes": ["In the calculated order, spins are opposed in 2/3 of the Os–Os pairs at 5.23 Å and in 2/3 at 5.81 Å. The real crystal's pattern can be another.", "It isn't an altermagnet, since a translation takes one spin's atoms to the other's, which makes the two spins' bands the same at every k-point. None of the orders that were searched is one.", "The remaining notes are on the crystal's structure and ground state.", "Without a U, the gap in r²SCAN of a compound with moments on an open d shell can be several times too narrow."]}}